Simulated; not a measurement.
{"formula": "Ca2Mg3Pd2", "space_group": "C2/m", "property": "relaxed structure and formation energy", "method": {"name": "r²SCAN", "program": "dft", "known_error": "On alloys and other crystals with few anions or none in our tests, it missed measured formation enthalpies by 0.05 eV per atom and volumes by 1.5% on average. Its competing phases and elements may have used any of our builds. Put on one zero, their energies agreed within 0.13 meV per atom in nine of ten, but about one magnetic run in fifty ended in another state."}, "notes": ["A learned potential took the relaxation's first steps, and DFT finished it. No distortion of lower symmetry was looked for, except any that an order of spins or orbitals brings, so the crystal may be unstable against one.", "The hull is built from a list of measured and predicted phases of these elements, in the same method. Most of those were relaxed by a learned potential and then loosely by DFT, which in a few left the potential's cell as it was.", "In our tests the cohesive energies of 22 transition metals missed by 0.4 eV per atom on average, and a compound carries its elements' errors in proportion.", "The states at the Fermi level are averaged over about 0.1 eV.", "A label such as Mg1 counts that element's sites, in the structure's order.", "The formation energy is relative to fcc Ca, hcp Mg and fcc Pd (ferromagnetic in r²SCAN, unlike the real metal; the moments lower that metal by about 10 meV per Pd atom).", "Our list of phases has no other structure of this formula, so none was compared."], "structure": {"cell": {"a": 10.622, "b": 4.286, "c": 7.676, "beta": 114.03}, "sites": [["Ca", "4i", 0.3558, 0, 0.2117], ["Mg", "2a", 0, 0, 0], ["Mg", "4i", 0.1394, 0, 0.4386], ["Pd", "4i", 0.3602, 0, 0.7945]], "relaxed_in": "r²SCAN", "before_relaxation": {"source": "a calculated one from the Alexandria database", "space_group": "C2/m", "cell": {"a": 10.695, "b": 4.282, "c": 7.711, "beta": 113.66}, "sites": [["Ca", "4i", 0.3558, 0, 0.2107], ["Mg", "2a", 0, 0, 0], ["Mg", "4i", 0.1385, 0, 0.4386], ["Pd", "4i", 0.3579, 0, 0.7935]]}}, "values": {"formation_energy_eV_per_atom": -0.521, "energy_above_hull_meV_per_atom": 8, "cohesive_energy_eV_per_atom": 3.02, "band_gap_eV": 0.0, "states_at_fermi_level_per_eV_per_atom": 0.49, "unenhanced_sommerfeld_coefficient_mJ_per_K2_per_mol_of_atoms": 1.16, "density_g_per_cm3": 3.81, "volume_Å3_per_atom": 22.8, "magnetic_order": "none", "dimensions_of_bonding": 3, "is_polar": false, "nearest_neighbours_Å": {"Mg–Pd": 2.72, "Ca–Pd": 3.04}, "neighbours": {"Ca": "4 Pd (1 at 3.04, 2 at 3.13 and 1 at 3.22 Å), 8 Mg at 3.40 to 3.52 Å and 2 Ca at 3.78 Å", "Mg1": "4 Pd at 2.72 Å, 2 Mg at 3.08 Å and 6 Ca (4 at 3.41 and 2 at 3.45 Å) [distorted icosahedron]", "Mg2": "3 Pd (1 at 2.78 and 2 at 2.79 Å), 4 Mg (2 at 3.03, 1 at 3.08 and 1 at 3.45 Å) and 5 Ca (1 at 3.40, 2 at 3.42 and 2 at 3.52 Å)", "Pd": "5 Mg (2 at 2.72, 1 at 2.78 and 2 at 2.79 Å) and 4 Ca (1 at 3.04, 2 at 3.13 and 1 at 3.22 Å)"}, "shortest_distances_of_other_pairs_Å": {"Pd–Pd": 3.34}, "lowest_mixture_of_other_formulas": [{"formula": "CaMg2Pd", "space_group": "Cmcm", "share_of_atoms": 0.571, "formation_energy_eV_per_atom": -0.476, "structure_is_by_analogy": true}, {"formula": "CaMgPd", "space_group": "Pnma", "share_of_atoms": 0.429, "formation_energy_eV_per_atom": -0.6, "structure_is_from": "the Materials Project"}], "energy_above_that_mixture_meV_per_atom": 8}, "notes_on_the_results": {"notes": ["The relaxed crystal is itself among the listed phases, one from Alexandria.", "No moments survive from a start with parallel spins."]}, "run_times": {"relaxation_and_ground_state": ["The learned potential PET-MAD, first guess at the structure, which DFT may not use (7 atoms): 18 s on 4 vCPUs (AMD EPYC).", "r²SCAN single point, 3 runs (7 atoms): from 10 s (240 k-points, light settings) to 19 s (240 k-points, spin-polarised, light settings) on 4 vCPUs (AMD EPYC), summing to 42 s.", "r²SCAN single point (7 atoms, 576 k-points): 10 s on 16 vCPUs (AMD EPYC).", "r²SCAN relaxation, 2 runs (7 atoms, 4 steps): 8 s (240 k-points) and 15 s (576 k-points) on 16 vCPUs (AMD EPYC).", "r²SCAN single point with band energies (7 atoms, 288 k-points, bands at 386 k-points): 9 s on 16 vCPUs (AMD EPYC).", "Together these used 15 vCPU-minutes."]}}